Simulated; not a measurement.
{"formula": "IrN2", "space_group": "P2_1/c", "property": "electric field gradients and quadrupole couplings", "method": {"name": "r²SCAN", "program": "dft", "known_error": "These runs use's own PAW data, which differ from the ground state's."}, "notes": ["The gradients are for atoms at rest. Vzz is the tensor's principal value of largest size. A coupling is the size of eQVzz/h, for the isotope's tabulated quadrupole moment Q (Stone, IAEA, INDC(NDS)-0833, 2021). A site's number counts its element's sites in the structure's order.", "Spin–orbit coupling is left out, which can move the gradients at and beside Ir. In our tests it moved some heavy elements' by next to nothing, and Bi's in Bi₂Se₃ by over half."], "caution": "The crystal's structure or ground state is in some doubt; see the notes after the results.", "values": {"sites": {"Ir": {"Vzz_1e21_V_per_m2": -27.8, "asymmetry": 0.66, "Vzz_axis": "towards a neighbouring N", "isotope": "191Ir", "quadrupole_coupling_size_MHz": 548, "highest_NQR_line_MHz": 293}, "N1": {"Vzz_1e21_V_per_m2": 5.02, "asymmetry": 0.64, "isotope": "14N", "quadrupole_coupling_size_MHz": 2.48, "highest_NQR_line_MHz": 2.26}, "N2": {"Vzz_1e21_V_per_m2": 6.94, "asymmetry": 0.1, "isotope": "14N", "quadrupole_coupling_size_MHz": 3.43, "highest_NQR_line_MHz": 2.66}}}, "structure": {"cell": {"a": 4.837, "b": 4.899, "c": 4.877, "beta": 108.02}, "sites": [["Ir", "4e", 0.2327, 0.0004, 0.2203], ["N", "4e", 0.185, 0.0977, 0.7999], ["N", "4e", 0.3249, 0.5869, 0.1585]], "relaxed_in": "r²SCAN", "starting_structure": "a calculated one from the Open Quantum Materials Database"}, "ground_state": {"method": "r²SCAN", "program": "dft", "energy_above_hull_meV_per_atom": 323, "magnetic_order": "none"}, "notes_on_the_results": {"notes": ["By Löwdin's projections in the DFT code, Ir's d orbitals hold 7.35 electrons, and dxy + dx²−y² − (dxz + dyz)/2 − dz² is −0.38, with z along the axis of Vzz. These counts move charge from anions to cations, so they compare only between sites with like neighbours, and to about 0.03 electron. A positive imbalance makes Vzz more positive, but uneven p orbitals, which aren't counted, often outweigh it.", "The gradient at Ir is less sure than the known error says.", "The remaining notes are on the crystal's structure and ground state.", "Learned potentials relaxed some other structures of this formula and put them higher, and DFT didn't calculate them, so one may still be lower.", "At its size, the gap in r²SCAN is typically 20 to 40% too narrow, by our tests, and can be under half the real one."]}, "run_times": {"this_property": ["r²SCAN single point with electric field gradients (12 atoms, 352 k-points): 18 s on 4 vCPUs (Intel Xeon).", "r²SCAN single point (12 atoms, 352 k-points): 11 s on 4 vCPUs (AMD EPYC).", "Together these used 1.9 vCPU-minutes."]}}